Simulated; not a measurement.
{"formula": "Cu2Ga2Se3S", "space_group": "C2", "property": "Raman spectrum", "method": {"name": "harmonic modes at Γ, from force constants, Born charges and Raman tensors by perturbation theory in r²SCAN, with Placzek's formula for a powder's areas at 532 nm and 300 K, off resonance", "program": "The DFT code, with our own scripts for the modes, their symmetries and their areas", "known_error": "In our tests on 40 insulators, half of 110 measured Raman lines were met within 1.4%, and nine in ten within 7%; the line of largest area was the one that is measured strongest in 8 of 10 crystals (whose spectra we took from memory), and no efficiency was set against a measured one."}, "notes": ["Strongest means of largest area. Widths aren't calculated, and a narrow line may stand taller.", "Only a few kinds of bond are examined in naming a mode's motion, so it may also stretch others.", "The remaining notes are on the crystal's structure and ground state.", "r²SCAN puts Cu's and Ag's filled d levels too high, so such a compound's gap is typically 0.6 to 1.1 eV too narrow, and can close."], "caution": "Some of these results are doubtful; see the notes after them.", "values": {"lines_allowed_by_symmetry": 21, "strongest_line_cm-1": 205, "strongest_line_percent_of_area": 43, "strongest_line_efficiency_1e-9_per_cm_per_sr": 8800, "total_efficiency_1e-9_per_cm_per_sr": 21000, "lines": [{"frequency_cm-1": 67, "symmetry": "A", "area_percent_of_strongest": 2, "kinetic_energy_and_motion": "Cu 59%, Se 28%"}, {"frequency_cm-1": 72, "symmetry": "B", "area_percent_of_strongest": 2, "kinetic_energy_and_motion": "Cu 57%, Se 29%"}, {"frequency_cm-1": 89, "symmetry": "B", "area_percent_of_strongest": 2, "kinetic_energy_and_motion": "Cu 46%, Ga 30%, Se 20%"}, {"frequency_cm-1": 94, "symmetry": "A", "area_percent_of_strongest": "<1", "kinetic_energy_and_motion": "Cu 51%, Se 24%, Ga 24%"}, {"frequency_cm-1": 102, "symmetry": "A", "area_percent_of_strongest": 3, "kinetic_energy_and_motion": "Ga 37%, Se 30%, Cu 30%"}, {"frequency_cm-1": 104, "symmetry": "B", "area_percent_of_strongest": "<1", "kinetic_energy_and_motion": "Ga 51%, Cu 22%, Se 20%"}, {"frequency_cm-1": 150, "symmetry": "B", "area_percent_of_strongest": 4, "kinetic_energy_and_motion": "Cu 65%, Se 18%, Ga 16%"}, {"frequency_cm-1": 157, "symmetry": "A", "area_percent_of_strongest": 7, "kinetic_energy_and_motion": "Cu 59%, Se 21%, Ga 20%"}, {"frequency_cm-1": 178, "symmetry": "A", "area_percent_of_strongest": 33, "kinetic_energy_and_motion": "Se 41%, Cu 36%, Ga 23%"}, {"frequency_cm-1": 183, "symmetry": "B", "area_percent_of_strongest": 14, "kinetic_energy_and_motion": "Se 64%, Cu 31%"}, {"frequency_cm-1": 187, "symmetry": "B", "area_percent_of_strongest": 11, "kinetic_energy_and_motion": "Se 81%, Cu 17%"}, {"frequency_cm-1": 188, "symmetry": "A", "area_percent_of_strongest": 12, "kinetic_energy_and_motion": "Se 63%, Cu 35%"}, {"frequency_cm-1": 205, "symmetry": "A", "area_percent_of_strongest": 100, "kinetic_energy_and_motion": "Se 52%, Ga 34%"}, {"frequency_cm-1": 214, "symmetry": "B", "area_percent_of_strongest": "<1", "kinetic_energy_and_motion": "Se 83%"}, {"frequency_cm-1": 238, "symmetry": "B", "area_percent_of_strongest": "<1", "kinetic_energy_and_motion": "Se 52%, Ga 45%"}, {"frequency_cm-1": 243, "symmetry": "A", "area_percent_of_strongest": "<1", "kinetic_energy_and_motion": "Se 54%, Ga 46%"}, {"frequency_cm-1": 245, "symmetry": "A", "area_percent_of_strongest": 1, "kinetic_energy_and_motion": "Ga 59%, Se 41%"}, {"frequency_cm-1": 246, "symmetry": "B", "area_percent_of_strongest": 1, "kinetic_energy_and_motion": "Ga 61%, Se 39%"}, {"frequency_cm-1": 287, "symmetry": "B", "area_percent_of_strongest": 14, "kinetic_energy_and_motion": "S 83%; stretches Cu–S"}, {"frequency_cm-1": 320, "symmetry": "A", "area_percent_of_strongest": 20, "kinetic_energy_and_motion": "S 76%, Ga 20%; stretches Ga–S and Cu–S"}, {"frequency_cm-1": 327, "symmetry": "B", "area_percent_of_strongest": 3, "kinetic_energy_and_motion": "S 83%, Ga 16%; stretches Ga–S"}], "optical_modes_by_where_symmetry_allows_them": {"Raman and infrared": "10A + 11B"}, "mean_electronic_permittivity": 8.91}, "structure": {"cell": {"a": 12.236, "b": 5.542, "c": 5.526, "beta": 116.53}, "sites": [["Cu", "4c", 0.1177, 0, 0.8518], ["Ga", "4c", 0.1232, 0.4804, 0.3787], ["Se", "2a", 0, 0.7396, 0], ["Se", "4c", 0.2502, 0.735, 0.7568], ["S", "2b", 0, 0.2409, 0.5]], "relaxed_in": "r²SCAN", "starting_structure": "a calculated one from the Open Quantum Materials Database"}, "ground_state": {"method": "r²SCAN", "program": "dft", "energy_above_hull_meV_per_atom": 4, "magnetic_order": "none"}, "notes_on_the_results": {"notes": ["In the vibration at 205 cm⁻¹, with the largest move of an atom taken as 0.1 Å, the first-order changes of length include +0.09 Å for Cu–S (2.27 Å long), +0.03 Å for Ga–S (2.32 Å long), +0.02 to +0.06 Å for Cu–Se (2.41 to 2.43 Å long) and −0.08 to −0.07 Å for Ga–Se (2.42 to 2.43 Å long).", "For the three strongest lines, the sites with at least 15% of the kinetic energy are: Ga (34%), Se2 (26%) and Se1 (26%) in the A line at 205 cm⁻¹; Se2 (40%), Cu (36%) and Ga (23%) in the A line at 178 cm⁻¹; S (76%) and Ga (20%) in the A line at 320 cm⁻¹. An element's sites are numbered in the structure's order.", "With a least direct gap of only 0.73 eV in r²SCAN, the Raman strengths are rough, and in our test a gap of 1.2 eV gave ZnO the wrong strongest line. They grow fast as a gap narrows, so any error in the gap shows in them, and a laser of 2.33 eV that is near the real gap, or above it, gives other strengths, by resonance.", "Polar modes are given at their transverse frequencies, with only the Raman area that is scattered within about 15 cm⁻¹ of those. Their longitudinal and oblique waves scatter at other frequencies, up to 349 cm⁻¹, and are left out of the lines, the total and the shares.", "A separate calculation of its harmonic spectrum, by frozen waves, found no imaginary mode at its own wavevectors."]}, "run_times": {"this_property": ["r²SCAN DFPT Γ-point phonons, permittivity and Born charges with their ground state (8 atoms, 245 k-points, further k-points of its own for the field's response): 2.4 min on 16 vCPUs (AMD EPYC).", "r²SCAN DFPT Raman tensors and χ⁽²⁾ with their ground state (8 atoms, 4×4×4 k-mesh, 8×8×8 k-mesh for the density and further k-points of its own for the field's response): 16 min on 16 vCPUs (AMD EPYC).", "Together these used 5.0 vCPU-hours."]}}